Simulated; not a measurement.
{"material": "Au₃Zn on Si(110)", "family": "metallic compounds on silicon and germanium", "design": {"semiconductor": "Si", "face": "(110)", "contact": "Au3Zn"}, "name": "Au₃Zn on Si(110)", "semiconductor": "Si", "semiconductor_face": "(110)", "contact": "Au3Zn", "contact_structure": "relaxed from COD 1510522", "contact_space_group": "Cmce", "spin": "none, so any magnetic order is left out", "terminating_element": null, "segregated_element": null, "method": "Periodic cells of alternating semiconductor and contact, each with two interfaces and its own orientation of the contact, which takes the strain. The learned potential PET-MAD chose each cell's endings and arrangement. Our DFT code then relaxed all but the semiconductor's middle in r²SCAN (PAW, 480 eV). A barrier joins r²SCAN's Fermi level to the bulk's HSE06 band edges through the electrostatic potential in that middle, with spin–orbit coupling in the valence edge. It and the interface energy are means of the cell's two interfaces. The interface energy is against the bulk semiconductor and the strained contact, whose strain energy is the learned potential's, at the chemical potentials given, which are in the middle of any range that is left free, and against the pure element for any added atoms. That with no reservoir has each cell at the potentials that favour it least, of those that the two crystals allow. A relaxation has settled once its forces are under 0.12 eV/Å and the next step promises under 0.03 eV, or once they are under 0.35 eV/Å and two steps have gained under 0.03 eV.", "check_against_measurements": {"summary": "This method failed its comparison with measurements on such contacts. Against published barriers of 12 compound contacts on Si and Ge, half of them sputtered nitrides and most with one reading, it was 0.30 eV off (root mean square). The difference between two contacts was 0.36 eV off, which is worse than the 0.26 eV of predicting none, and had the right sign in only 7 of 18 pairs that differ by 0.2 eV or more. Three of the nitrides, including the worst miss, had an amorphous layer at the interface, which the calculation lacks, but it fails without them too. SiGe and interface energies are unchecked. So these values are this method's, and aren't known to be a real contact's.", "properties": {}}, "notes": ["every interface is clean and at 0 K; the search lets the outer 3 to 4 Å of each crystal mix, which for a reactive metal can take up most or all of the contact, as that may be only 11 Å thick", "the search is short and can miss the lowest arrangement, and the barriers have no image lowering or band bending", "the k-mesh is shifted to leave out the zone's centre, so states at a band's very edge aren't sampled; a negative barrier means that the Fermi level lies in the band, and its size is rough", "VASP supplied the band edges' small steps from the k-mesh to the true extrema, and the spin–orbit shift"], "electron_barrier_eV": 0.68, "hole_barrier_eV": 0.44, "hse06_band_gap_eV": 1.12, "interface_energy_J_per_m2": 0.6, "interface_energy_with_no_reservoir_J_per_m2": 0.67, "values_are": "means over the cells", "cells_without_a_result": 0, "barrier_standard_error_eV": 0.08, "barrier_standard_error_is": "from the 0.14 eV by which such a contact's cells usually scatter", "chemical_potentials_against_the_elements_eV": {"Si": 0.0, "Au": -0.1, "Zn": -0.31}, "cells": [{"contact_face": "(100)", "contact_strains_percent": [2.1, -4.1], "area_angstrom2": 62.8, "formula": "Au40Si78Zn16", "electron_barrier_eV": 0.71, "hole_barrier_eV": 0.41, "interface_energy_J_per_m2": 0.61, "k_mesh": [6, 2, 1], "largest_force_eV_per_angstrom": 0.036, "relaxation_settled": true, "thickest_mixed_layer_angstrom": 0.0, "contact_atoms": 56, "contact_atoms_over_3.6_angstrom_from_the_semiconductors": 40, "structure_from_the_learned_potential": {"lattice_angstrom": [[0.0, 5.44, 0.0], [-11.539, 0.0, 0.0], [-1.195, 2.566, 40.546]], "species": ["Au", "Au", "Au", "Au", "Au", "Au", "Au", "Au", "Zn", "Zn", "Zn", "Au", "Au", "Au", "Au", "Au", "Si", "Si", "Si", "Si", "Si", "Si", "Si", "Si", "Si", "Si", "Si", "Si", "Si", "Si", "Si", "Si", "Si", "Si", "Si", "Si", "Si", "Si", "Si", "Si", "Si", "Si", "Si", "Si", "Si", "Si", "Si", "Si", "Si", "Si", "Si", "Si", "Si", "Si", "Si", "Si", "Si", "Si", "Si", "Si", "Si", "Si", "Si", "Si", "Si", "Si", "Si", "Si", "Si", "Si", "Si", "Si", "Si", "Si", "Si", "Si", "Si", "Si", "Si", "Si", "Si", "Si", "Si", "Si", "Si", "Si", "Si", "Si", "Si", "Si", "Si", "Si", "Si", "Si", "Au", "Au", "Zn", "Au", "Au", "Zn", "Zn", "Zn", "Au", "Au", "Au", "Zn", "Au", "Au", "Au", "Au", "Zn", "Zn", "Zn", "Zn", "Au", "Au", "Au", "Au", "Au", "Au", "Au", "Au", "Au", "Au", "Au", "Au", "Au", "Au", "Au", "Au", "Zn", "Zn", "Zn", "Zn"], "cartesian_positions_angstrom": [[-11.419, 3.57, -16.221], [-5.687, 0.688, -16.149], [-2.723, 3.636, -16.205], [-2.781, 0.894, -16.131], [-11.45, 0.853, -16.092], [-5.651, 3.415, -16.075], [-8.571, 3.447, -15.883], [-8.569, 0.733, -15.896], [-6.918, 4.597, -14.086], [-10.395, 2.292, -14.078], [-3.736, 2.595, -14.054], [-4.036, 5.189, -13.767], [-11.224, 4.841, -13.72], [-6.117, 1.816, -13.633], [-1.526, 1.437, -13.578], [-8.684, 0.701, -12.943], [-3.834, 4.128, -11.613], [-1.916, 2.704, -11.586], [-7.772, 4.211, -11.555], [-9.524, 2.616, -11.54], [-11.477, 3.974, -11.54], [-5.818, 2.853, -11.512], [-3.842, 0.031, -9.668], [-1.903, 1.352, -9.656], [-11.511, 5.424, -9.653], [-5.781, 1.388, -9.646], [-9.6, 1.354, -9.562], [-7.688, 0.015, -9.564], [-3.84, 4.093, -7.732], [-1.917, 2.72, -7.722], [-5.754, 2.718, -7.696], [-0.001, 4.093, -7.702], [-9.62, 2.738, -7.668], [-7.676, 4.07, -7.669], [-1.924, 1.371, -5.782], [-9.616, 1.359, -5.762], [-5.757, 1.358, -5.77], [-0.006, 0.007, -5.77], [-7.686, 0.006, -5.761], [-3.838, -0.005, -5.782], [0.0, 4.08, -3.846], [-7.693, 4.08, -3.846], [-3.846, 4.08, -3.846], [-9.616, 2.72, -3.846], [-5.77, 2.72, -3.846], [-1.923, 2.72, -3.846], [-9.616, 1.36, -1.923], [-5.77, 1.36, -1.923], [-1.923, 1.36, -1.923], [-7.693, 0.0, -1.923], [-3.846, 0.0, -1.923], [0.0, 0.0, -1.923], [-7.693, 4.08, 0.0], [-3.846, 4.08, 0.0], [0.0, 4.08, 0.0], [-5.77, 2.72, 0.0], [-1.923, 2.72, 0.0], [-9.616, 2.72, 0.0], [-5.77, 1.36, 1.923], [-1.923, 1.36, 1.923], [-9.616, 1.36, 1.923], [-3.846, 0.0, 1.923], [0.0, 0.0, 1.923], [-7.693, 0.0, 1.923], [-3.846, 4.08, 3.846], [0.0, 4.08, 3.846], [-7.693, 4.08, 3.846], [-1.923, 2.72, 3.846], [-9.616, 2.72, 3.846], [-5.77, 2.72, 3.846], [-1.93, 1.352, 5.757], [-9.61, 1.355, 5.77], [-5.779, 1.365, 5.78], [0.001, 0.001, 5.762], [-7.692, -0.01, 5.784], [-3.86, 0.002, 5.77], [-11.534, 4.061, 7.668], [-1.938, 2.726, 7.664], [-3.861, 4.078, 7.695], [-9.613, 2.707, 7.702], [-5.779, 2.708, 7.728], [-7.701, 4.083, 7.73], [-1.928, 1.341, 9.557], [-11.546, 0.012, 9.559], [-3.837, 5.407, 9.643], [-5.775, 1.32, 9.653], [-9.641, 1.385, 9.654], [-7.72, 0.005, 9.674], [-3.813, 3.95, 11.517], [-1.841, 2.624, 11.521], [-0.069, 4.191, 11.533], [-9.681, 2.787, 11.572], [-5.797, 2.648, 11.6], [-7.711, 4.08, 11.6], [-0.922, 0.736, 12.894], [-3.405, 5.009, 13.619], [-9.878, 1.674, 13.656], [-8.156, 5.132, 13.742], [-5.672, 1.556, 13.772], [-5.783, 4.211, 13.83], [-2.733, 2.225, 14.06], [-10.924, 4.512, 14.058], [-1.071, 3.34, 15.843], [-1.112, 0.617, 15.83], [-9.727, 3.164, 15.892], [-6.874, 0.559, 15.998], [-6.897, 3.239, 15.99], [-4.002, 3.471, 16.027], [-9.648, 0.466, 15.997], [-4.081, 0.757, 16.081], [-2.471, 4.743, 17.845], [-8.31, 4.546, 17.957], [-5.381, 2.122, 17.97], [-11.21, 1.918, 17.836], [-5.576, 4.843, 18.162], [-11.171, 4.661, 18.122], [-2.469, 2.01, 18.156], [-8.247, 1.837, 18.132], [-3.619, 3.78, 20.117], [-9.364, 3.688, 20.223], [-1.476, 0.21, 20.183], [-7.314, 0.216, 20.306], [-4.365, 1.051, 20.215], [-10.16, 0.981, 20.183], [-0.667, 2.948, 20.17], [-6.52, 2.933, 20.202], [-2.493, 2.062, 22.173], [-8.387, 1.952, 22.292], [-5.448, 4.691, 22.208], [-11.152, 4.695, 22.258], [-2.561, 4.753, 22.463], [-8.4, 4.677, 22.614], [-5.448, 1.979, 22.494], [-11.104, 2.019, 22.54]]}, "structure_relaxed_in_r2scan": {"lattice_angstrom": [[0.0, 5.44, 0.0], [-11.539, 0.0, 0.0], [-1.226, 2.575, 40.5]], "species": ["Au", "Au", "Au", "Au", "Au", "Au", "Au", "Au", "Zn", "Zn", "Zn", "Au", "Au", "Au", "Au", "Au", "Si", "Si", "Si", "Si", "Si", "Si", "Si", "Si", "Si", "Si", "Si", "Si", "Si", "Si", "Si", "Si", "Si", "Si", "Si", "Si", "Si", "Si", "Si", "Si", "Si", "Si", "Si", "Si", "Si", "Si", "Si", "Si", "Si", "Si", "Si", "Si", "Si", "Si", "Si", "Si", "Si", "Si", "Si", "Si", "Si", "Si", "Si", "Si", "Si", "Si", "Si", "Si", "Si", "Si", "Si", "Si", "Si", "Si", "Si", "Si", "Si", "Si", "Si", "Si", "Si", "Si", "Si", "Si", "Si", "Si", "Si", "Si", "Si", "Si", "Si", "Si", "Si", "Si", "Au", "Au", "Zn", "Au", "Au", "Zn", "Zn", "Zn", "Au", "Au", "Au", "Zn", "Au", "Au", "Au", "Au", "Zn", "Zn", "Zn", "Zn", "Au", "Au", "Au", "Au", "Au", "Au", "Au", "Au", "Au", "Au", "Au", "Au", "Au", "Au", "Au", "Au", "Zn", "Zn", "Zn", "Zn"], "cartesian_positions_angstrom": [[-11.417, 3.575, -16.171], [-5.694, 0.664, -16.122], [-2.719, 3.639, -16.201], [-2.804, 0.899, -16.138], [-11.455, 0.866, -16.068], [-5.649, 3.395, -16.065], [-8.576, 3.439, -15.912], [-8.577, 0.728, -15.869], [-6.962, 4.572, -14.108], [-10.369, 2.299, -14.079], [-3.779, 2.591, -14.066], [-4.013, 5.196, -13.757], [-11.214, 4.872, -13.686], [-6.168, 1.807, -13.61], [-1.529, 1.491, -13.617], [-8.688, 0.687, -12.893], [-3.828, 4.122, -11.609], [-1.917, 2.696, -11.583], [-7.772, 4.2, -11.535], [-9.515, 2.614, -11.523], [-11.478, 3.958, -11.536], [-5.81, 2.855, -11.505], [-3.844, 0.029, -9.67], [-1.905, 1.346, -9.66], [-11.511, 5.421, -9.66], [-5.783, 1.385, -9.644], [-9.602, 1.348, -9.554], [-7.686, 0.015, -9.557], [-3.841, 4.089, -7.737], [-1.916, 2.718, -7.729], [-5.754, 2.717, -7.698], [-0.003, 4.091, -7.708], [-9.623, 2.736, -7.666], [-7.677, 4.066, -7.668], [-1.926, 1.372, -5.784], [-9.618, 1.357, -5.763], [-5.755, 1.356, -5.773], [-0.008, 0.005, -5.776], [-7.685, 0.006, -5.763], [-3.836, -0.009, -5.786], [0.0, 4.08, -3.846], [-7.693, 4.08, -3.846], [-3.846, 4.08, -3.846], [-9.616, 2.72, -3.846], [-5.77, 2.72, -3.846], [-1.923, 2.72, -3.846], [-9.616, 1.36, -1.923], [-5.77, 1.36, -1.923], [-1.923, 1.36, -1.923], [-7.693, 0.0, -1.923], [-3.846, 0.0, -1.923], [0.0, 0.0, -1.923], [-7.693, 4.08, 0.0], [-3.846, 4.08, 0.0], [0.0, 4.08, 0.0], [-5.77, 2.72, 0.0], [-1.923, 2.72, 0.0], [-9.616, 2.72, 0.0], [-5.77, 1.36, 1.923], [-1.923, 1.36, 1.923], [-9.616, 1.36, 1.923], [-3.846, 0.0, 1.923], [0.0, 0.0, 1.923], [-7.693, 0.0, 1.923], [-3.846, 4.08, 3.846], [0.0, 4.08, 3.846], [-7.693, 4.08, 3.846], [-1.923, 2.72, 3.846], [-9.616, 2.72, 3.846], [-5.77, 2.72, 3.846], [-1.93, 1.353, 5.759], [-9.607, 1.356, 5.774], [-5.78, 1.369, 5.784], [0.003, 0.004, 5.762], [-7.69, -0.011, 5.786], [-3.861, 0.004, 5.774], [-11.531, 4.061, 7.664], [-1.937, 2.732, 7.662], [-3.86, 4.082, 7.701], [-9.608, 2.711, 7.703], [-5.775, 2.712, 7.733], [-7.698, 4.087, 7.736], [-1.922, 1.345, 9.55], [-11.541, 0.01, 9.552], [-3.83, 5.415, 9.65], [-5.77, 1.324, 9.655], [-9.641, 1.387, 9.653], [-7.715, 0.01, 9.681], [-3.815, 3.952, 11.52], [-1.839, 2.637, 11.505], [-0.069, 4.191, 11.526], [-9.677, 2.803, 11.568], [-5.796, 2.647, 11.598], [-7.706, 4.087, 11.599], [-0.923, 0.736, 12.839], [-3.381, 5.003, 13.628], [-9.8, 1.686, 13.65], [-8.131, 5.098, 13.765], [-5.668, 1.53, 13.758], [-5.76, 4.167, 13.858], [-2.689, 2.246, 14.084], [-10.91, 4.513, 14.037], [-1.06, 3.359, 15.866], [-1.115, 0.629, 15.809], [-9.743, 3.158, 15.879], [-6.85, 0.549, 16.023], [-6.9, 3.23, 16.007], [-3.987, 3.471, 16.044], [-9.667, 0.453, 15.971], [-4.061, 0.76, 16.096], [-2.456, 4.741, 17.851], [-8.331, 4.541, 17.939], [-5.368, 2.13, 17.98], [-11.209, 1.911, 17.819], [-5.58, 4.851, 18.178], [-11.164, 4.661, 18.13], [-2.459, 2.011, 18.176], [-8.286, 1.839, 18.128], [-3.632, 3.778, 20.129], [-9.368, 3.698, 20.218], [-1.475, 0.198, 20.18], [-7.324, 0.221, 20.283], [-4.349, 1.064, 20.228], [-10.171, 0.987, 20.182], [-0.662, 2.943, 20.167], [-6.533, 2.925, 20.194], [-2.47, 2.067, 22.174], [-8.409, 1.946, 22.264], [-5.464, 4.699, 22.183], [-11.179, 4.697, 22.233], [-2.563, 4.758, 22.454], [-8.421, 4.665, 22.594], [-5.485, 1.982, 22.475], [-11.13, 2.024, 22.549]]}}, {"contact_face": "(100)", "contact_strains_percent": [1.8, -3.7], "area_angstrom2": 62.8, "formula": "Au40Si78Zn16", "electron_barrier_eV": 0.67, "hole_barrier_eV": 0.45, "interface_energy_J_per_m2": 0.61, "k_mesh": [6, 2, 1], "largest_force_eV_per_angstrom": 0.036, "relaxation_settled": true, "thickest_mixed_layer_angstrom": 0.0, "contact_atoms": 56, "contact_atoms_over_3.6_angstrom_from_the_semiconductors": 39, "structure_from_the_learned_potential": {"lattice_angstrom": [[0.0, 5.44, 0.0], [-11.539, 0.0, 0.0], [-3.986, 0.089, 40.677]], "species": ["Au", "Au", "Au", "Au", "Au", "Zn", "Au", "Au", "Zn", "Zn", "Zn", "Au", "Au", "Au", "Au", "Au", "Si", "Si", "Si", "Si", "Si", "Si", "Si", "Si", "Si", "Si", "Si", "Si", "Si", "Si", "Si", "Si", "Si", "Si", "Si", "Si", "Si", "Si", "Si", "Si", "Si", "Si", "Si", "Si", "Si", "Si", "Si", "Si", "Si", "Si", "Si", "Si", "Si", "Si", "Si", "Si", "Si", "Si", "Si", "Si", "Si", "Si", "Si", "Si", "Si", "Si", "Si", "Si", "Si", "Si", "Si", "Si", "Si", "Si", "Si", "Si", "Si", "Si", "Si", "Si", "Si", "Si", "Si", "Si", "Si", "Si", "Si", "Si", "Si", "Si", "Si", "Si", "Si", "Si", "Au", "Au", "Au", "Au", "Au", "Zn", "Zn", "Zn", "Zn", "Au", "Au", "Au", "Au", "Au", "Au", "Au", "Zn", "Zn", "Zn", "Zn", "Au", "Au", "Au", "Au", "Au", "Au", "Au", "Au", "Au", "Au", "Au", "Au", "Au", "Au", "Au", "Au", "Zn", "Zn", "Zn", "Zn"], "cartesian_positions_angstrom": [[-5.887, 0.548, -16.109], [0.0, 3.568, -16.169], [-8.697, 3.561, -16.069], [-11.446, 0.848, -16.085], [-5.807, 3.272, -16.051], [-8.704, 0.814, -16.04], [-2.883, 3.381, -15.887], [-2.882, 0.667, -15.891], [-4.522, 4.558, -14.127], [-1.107, 2.303, -14.083], [-7.686, 2.589, -13.87], [-7.544, 5.214, -13.817], [-9.991, 1.547, -13.701], [-0.246, 4.871, -13.7], [-5.334, 1.73, -13.605], [-2.782, 0.691, -12.948], [-7.688, 4.151, -11.625], [-9.594, 2.706, -11.608], [-3.739, 4.212, -11.566], [-5.702, 2.861, -11.538], [-1.991, 2.61, -11.533], [-0.04, 3.964, -11.537], [-9.619, 1.351, -9.676], [-7.674, 0.036, -9.668], [-5.736, 1.399, -9.66], [-0.012, 5.419, -9.655], [-3.835, 0.015, -9.573], [-1.92, 1.35, -9.56], [-9.608, 2.717, -7.733], [-7.684, 4.092, -7.734], [-5.772, 2.717, -7.7], [-11.522, 4.092, -7.701], [-1.908, 2.739, -7.671], [-3.851, 4.073, -7.675], [-1.914, 1.362, -5.766], [-9.605, 1.374, -5.787], [-5.776, 1.359, -5.773], [0.014, 0.006, -5.772], [-7.696, -0.006, -5.785], [-3.847, 0.006, -5.765], [0.0, 4.08, -3.846], [-7.693, 4.08, -3.846], [-3.846, 4.08, -3.846], [-9.616, 2.72, -3.846], [-5.77, 2.72, -3.846], [-1.923, 2.72, -3.846], [-9.616, 1.36, -1.923], [-5.77, 1.36, -1.923], [-1.923, 1.36, -1.923], [-7.693, 0.0, -1.923], [-3.846, 0.0, -1.923], [0.0, 0.0, -1.923], [-7.693, 4.08, 0.0], [-3.846, 4.08, 0.0], [0.0, 4.08, 0.0], [-5.77, 2.72, 0.0], [-1.923, 2.72, 0.0], [-9.616, 2.72, 0.0], [-5.77, 1.36, 1.923], [-1.923, 1.36, 1.923], [-9.616, 1.36, 1.923], [-3.846, 0.0, 1.923], [0.0, 0.0, 1.923], [-7.693, 0.0, 1.923], [-3.846, 4.08, 3.846], [0.0, 4.08, 3.846], [-7.693, 4.08, 3.846], [-1.923, 2.72, 3.846], [-9.616, 2.72, 3.846], [-5.77, 2.72, 3.846], [-1.925, 1.36, 5.774], [-9.618, 1.356, 5.77], [-5.773, 1.36, 5.775], [-0.004, -0.005, 5.778], [-7.696, -0.004, 5.776], [-3.85, -0.002, 5.773], [-3.854, 4.076, 7.697], [-9.621, 2.708, 7.699], [-11.54, 4.074, 7.705], [-1.928, 2.717, 7.702], [-5.778, 2.715, 7.705], [-7.702, 4.075, 7.704], [-1.932, 1.34, 9.618], [-3.855, 5.436, 9.618], [-9.626, 1.346, 9.63], [-11.553, 5.433, 9.636], [-5.776, 1.344, 9.627], [-7.698, 5.436, 9.635], [-9.629, 2.732, 11.534], [-3.854, 4.07, 11.525], [-1.957, 2.689, 11.531], [-0.045, 4.07, 11.56], [-5.757, 2.694, 11.548], [-7.675, 4.072, 11.556], [-9.629, 1.629, 13.66], [-0.492, 5.192, 13.653], [-7.276, 5.239, 13.631], [-5.341, 1.783, 13.729], [-2.375, 1.799, 13.719], [-3.812, 4.978, 13.751], [-9.647, 4.37, 13.916], [-7.506, 2.859, 14.762], [-0.184, 2.777, 14.803], [-5.272, 3.841, 15.72], [-2.398, 3.759, 15.763], [-3.906, 1.045, 16.086], [-9.654, 0.597, 16.266], [-1.006, 0.765, 16.258], [-6.809, 0.807, 16.233], [-9.616, 3.321, 16.347], [-2.511, 2.261, 18.04], [-8.164, 2.031, 18.21], [-5.296, 5.011, 18.109], [-11.222, 4.799, 18.087], [-5.384, 2.329, 18.274], [-11.218, 2.154, 18.359], [-2.583, 4.937, 18.334], [-8.13, 4.756, 18.342], [-3.591, 1.253, 20.354], [-9.349, 1.176, 20.489], [-1.472, 3.174, 20.369], [-7.213, 3.131, 20.462], [-0.663, 0.429, 20.34], [-6.458, 0.432, 20.372], [-4.343, 3.971, 20.466], [-10.087, 3.881, 20.347], [-2.406, 5.078, 22.448], [-8.295, 4.822, 22.47], [-11.33, 2.067, 22.492], [-5.445, 2.147, 22.452], [-2.59, 2.344, 22.622], [-8.241, 2.09, 22.791], [-11.17, 4.77, 22.611], [-5.529, 4.911, 22.74]]}, "structure_relaxed_in_r2scan": {"lattice_angstrom": [[0.0, 5.44, 0.0], [-11.539, 0.0, 0.0], [-3.939, 0.083, 40.647]], "species": ["Au", "Au", "Au", "Au", "Au", "Zn", "Au", "Au", "Zn", "Zn", "Zn", "Au", "Au", "Au", "Au", "Au", "Si", "Si", "Si", "Si", "Si", "Si", "Si", "Si", "Si", "Si", "Si", "Si", "Si", "Si", "Si", "Si", "Si", "Si", "Si", "Si", "Si", "Si", "Si", "Si", "Si", "Si", "Si", "Si", "Si", "Si", "Si", "Si", "Si", "Si", "Si", "Si", "Si", "Si", "Si", "Si", "Si", "Si", "Si", "Si", "Si", "Si", "Si", "Si", "Si", "Si", "Si", "Si", "Si", "Si", "Si", "Si", "Si", "Si", "Si", "Si", "Si", "Si", "Si", "Si", "Si", "Si", "Si", "Si", "Si", "Si", "Si", "Si", "Si", "Si", "Si", "Si", "Si", "Si", "Au", "Au", "Au", "Au", "Au", "Zn", "Zn", "Zn", "Zn", "Au", "Au", "Au", "Au", "Au", "Au", "Au", "Zn", "Zn", "Zn", "Zn", "Au", "Au", "Au", "Au", "Au", "Au", "Au", "Au", "Au", "Au", "Au", "Au", "Au", "Au", "Au", "Au", "Zn", "Zn", "Zn", "Zn"], "cartesian_positions_angstrom": [[-5.886, 0.546, -16.09], [-0.014, 3.595, -16.116], [-8.712, 3.571, -16.092], [-11.468, 0.88, -16.073], [-5.792, 3.276, -16.043], [-8.698, 0.828, -16.048], [-2.87, 3.379, -15.883], [-2.883, 0.667, -15.851], [-4.493, 4.552, -14.133], [-1.106, 2.306, -14.053], [-7.638, 2.638, -13.902], [-7.535, 5.25, -13.773], [-9.951, 1.593, -13.742], [-0.254, 4.938, -13.648], [-5.297, 1.737, -13.58], [-2.789, 0.674, -12.883], [-7.703, 4.138, -11.61], [-9.6, 2.69, -11.6], [-3.746, 4.193, -11.543], [-5.716, 2.861, -11.514], [-2.003, 2.603, -11.509], [-0.045, 3.938, -11.535], [-9.621, 1.339, -9.676], [-7.678, 0.031, -9.665], [-5.741, 1.388, -9.651], [-0.013, 5.412, -9.663], [-3.843, 0.007, -9.56], [-1.924, 1.337, -9.547], [-9.613, 2.712, -7.738], [-7.688, 4.085, -7.738], [-5.775, 2.713, -7.7], [-11.525, 4.085, -7.71], [-1.908, 2.732, -7.664], [-3.854, 4.062, -7.67], [-1.916, 1.354, -5.761], [-9.608, 1.369, -5.787], [-5.779, 1.354, -5.774], [0.013, 0.002, -5.778], [-7.698, -0.01, -5.787], [-3.848, 0.004, -5.764], [0.0, 4.08, -3.846], [-7.693, 4.08, -3.846], [-3.846, 4.08, -3.846], [-9.616, 2.72, -3.846], [-5.77, 2.72, -3.846], [-1.923, 2.72, -3.846], [-9.616, 1.36, -1.923], [-5.77, 1.36, -1.923], [-1.923, 1.36, -1.923], [-7.693, 0.0, -1.923], [-3.846, 0.0, -1.923], [0.0, 0.0, -1.923], [-7.693, 4.08, 0.0], [-3.846, 4.08, 0.0], [0.0, 4.08, 0.0], [-5.77, 2.72, 0.0], [-1.923, 2.72, 0.0], [-9.616, 2.72, 0.0], [-5.77, 1.36, 1.923], [-1.923, 1.36, 1.923], [-9.616, 1.36, 1.923], [-3.846, 0.0, 1.923], [0.0, 0.0, 1.923], [-7.693, 0.0, 1.923], [-3.846, 4.08, 3.846], [0.0, 4.08, 3.846], [-7.693, 4.08, 3.846], [-1.923, 2.72, 3.846], [-9.616, 2.72, 3.846], [-5.77, 2.72, 3.846], [-1.926, 1.357, 5.777], [-9.619, 1.353, 5.773], [-5.772, 1.356, 5.776], [-0.004, -0.005, 5.777], [-7.695, -0.005, 5.778], [-3.849, -0.004, 5.775], [-3.851, 4.072, 7.701], [-9.622, 2.707, 7.704], [-11.542, 4.068, 7.704], [-1.928, 2.712, 7.71], [-5.774, 2.713, 7.707], [-7.701, 4.066, 7.704], [-1.93, 1.334, 9.628], [-3.852, 5.427, 9.624], [-9.624, 1.338, 9.628], [-11.551, 5.427, 9.63], [-5.775, 1.333, 9.623], [-7.695, 5.431, 9.63], [-9.631, 2.739, 11.523], [-3.852, 4.041, 11.523], [-1.947, 2.669, 11.554], [-0.049, 4.064, 11.55], [-5.756, 2.669, 11.548], [-7.666, 4.051, 11.541], [-9.626, 1.657, 13.666], [-0.458, 5.276, 13.599], [-7.31, 5.28, 13.585], [-5.338, 1.776, 13.726], [-2.414, 1.809, 13.743], [-3.825, 4.999, 13.7], [-9.656, 4.38, 13.95], [-7.5, 2.903, 14.782], [-0.218, 2.858, 14.756], [-5.259, 3.864, 15.699], [-2.416, 3.844, 15.727], [-3.926, 1.081, 16.087], [-9.666, 0.586, 16.279], [-0.995, 0.817, 16.231], [-6.83, 0.796, 16.22], [-9.641, 3.319, 16.352], [-2.507, 2.302, 18.0], [-8.172, 2.011, 18.19], [-5.276, 5.032, 18.092], [-11.288, 4.777, 18.042], [-5.395, 2.325, 18.271], [-11.209, 2.143, 18.372], [-2.561, 4.975, 18.329], [-8.1, 4.737, 18.336], [-3.608, 1.262, 20.336], [-9.343, 1.175, 20.494], [-1.498, 3.162, 20.335], [-7.218, 3.092, 20.44], [-0.646, 0.409, 20.346], [-6.464, 0.395, 20.386], [-4.35, 3.974, 20.438], [-10.088, 3.887, 20.326], [-2.427, 5.093, 22.417], [-8.272, 4.802, 22.441], [-11.315, 2.088, 22.46], [-5.43, 2.157, 22.426], [-2.606, 2.363, 22.598], [-8.195, 2.067, 22.794], [-11.129, 4.789, 22.594], [-5.492, 4.917, 22.745]]}}, {"contact_face": "(310)", "contact_strains_percent": [-2.9, -3.7], "area_angstrom2": 62.8, "formula": "Au42Si76Zn14", "electron_barrier_eV": 0.66, "hole_barrier_eV": 0.46, "interface_energy_J_per_m2": 0.58, "k_mesh": [6, 2, 1], "largest_force_eV_per_angstrom": 0.047, "relaxation_settled": true, "thickest_mixed_layer_angstrom": 0.0, "contact_atoms": 56, "contact_atoms_over_3.6_angstrom_from_the_semiconductors": 38, "structure_from_the_learned_potential": {"lattice_angstrom": [[0.0, 5.44, 0.0], [-11.539, 0.0, 0.0], [0.816, -1.825, 39.705]], "species": ["Zn", "Au", "Zn", "Au", "Au", "Au", "Au", "Au", "Zn", "Au", "Zn", "Au", "Au", "Au", "Si", "Si", "Si", "Si", "Si", "Si", "Si", "Si", "Si", "Si", "Si", "Si", "Si", "Si", "Si", "Si", "Si", "Si", "Si", "Si", "Si", "Si", "Si", "Si", "Si", "Si", "Si", "Si", "Si", "Si", "Si", "Si", "Si", "Si", "Si", "Si", "Si", "Si", "Si", "Si", "Si", "Si", "Si", "Si", "Si", "Si", "Si", "Si", "Si", "Si", "Si", "Si", "Si", "Si", "Si", "Si", "Si", "Si", "Si", "Si", "Si", "Si", "Si", "Si", "Si", "Si", "Si", "Si", "Si", "Si", "Si", "Si", "Si", "Si", "Si", "Si", "Au", "Au", "Au", "Zn", "Au", "Au", "Zn", "Au", "Au", "Au", "Zn", "Au", "Au", "Zn", "Au", "Au", "Au", "Au", "Zn", "Au", "Au", "Zn", "Au", "Au", "Au", "Au", "Zn", "Au", "Au", "Zn", "Au", "Au", "Au", "Au", "Zn", "Au", "Au", "Zn", "Au", "Au", "Au", "Au"], "cartesian_positions_angstrom": [[-10.928, 1.959, -15.78], [-1.539, 0.521, -15.377], [-3.795, 1.849, -15.069], [-4.253, 4.514, -14.955], [-1.556, 3.252, -14.609], [-6.157, 2.53, -14.079], [-8.938, 1.871, -13.949], [-7.081, 5.202, -13.674], [-9.616, 4.742, -13.541], [-11.482, 1.333, -13.035], [-2.09, 5.244, -12.894], [-4.57, 0.721, -12.762], [-2.186, 2.503, -11.846], [-11.447, 4.167, -11.74], [-9.573, 2.639, -11.676], [-7.631, 4.034, -11.617], [-5.666, 2.689, -11.552], [-3.873, 4.206, -11.398], [-7.671, 5.418, -9.675], [-0.014, 5.463, -9.692], [-9.601, 1.344, -9.678], [-1.937, 1.412, -9.676], [-5.755, 1.349, -9.593], [-3.819, 0.023, -9.457], [-9.612, 2.725, -7.744], [-11.528, 4.107, -7.745], [-7.692, 4.09, -7.717], [-1.9, 2.732, -7.716], [-5.779, 2.727, -7.677], [-3.836, 4.057, -7.609], [-1.905, 1.365, -5.785], [-9.614, 1.375, -5.794], [-5.777, 1.356, -5.765], [0.012, -0.003, -5.786], [-7.701, -0.0, -5.779], [-3.84, 0.016, -5.738], [0.0, 4.08, -3.846], [-7.693, 4.08, -3.846], [-3.846, 4.08, -3.846], [-9.616, 2.72, -3.846], [-5.77, 2.72, -3.846], [-1.923, 2.72, -3.846], [-9.616, 1.36, -1.923], [-5.77, 1.36, -1.923], [-1.923, 1.36, -1.923], [-7.693, 0.0, -1.923], [-3.846, 0.0, -1.923], [0.0, 0.0, -1.923], [-7.693, 4.08, 0.0], [-3.846, 4.08, 0.0], [0.0, 4.08, 0.0], [-5.77, 2.72, 0.0], [-1.923, 2.72, 0.0], [-9.616, 2.72, 0.0], [-5.77, 1.36, 1.923], [-1.923, 1.36, 1.923], [-9.616, 1.36, 1.923], [-3.846, 0.0, 1.923], [0.0, 0.0, 1.923], [-7.693, 0.0, 1.923], [-3.846, 4.08, 3.846], [0.0, 4.08, 3.846], [-7.693, 4.08, 3.846], [-1.923, 2.72, 3.846], [-9.616, 2.72, 3.846], [-5.77, 2.72, 3.846], [-1.93, 1.357, 5.768], [-9.622, 1.355, 5.772], [-5.767, 1.356, 5.765], [-0.008, -0.005, 5.776], [-7.695, -0.001, 5.766], [-3.85, -0.01, 5.792], [-7.697, 4.07, 7.684], [-5.765, 2.71, 7.689], [-1.943, 2.718, 7.688], [-0.01, 4.067, 7.7], [-9.625, 2.714, 7.697], [-3.852, 4.084, 7.742], [-7.706, 0.033, 9.577], [-5.748, 1.329, 9.6], [-0.028, 0.009, 9.612], [-9.655, 1.363, 9.631], [-1.942, 1.351, 9.603], [-3.834, 5.391, 9.732], [-7.717, 4.079, 11.455], [-9.692, 2.78, 11.516], [-5.781, 2.698, 11.493], [-0.096, 4.183, 11.601], [-1.902, 2.63, 11.575], [-3.843, 4.017, 11.721], [-1.244, 0.745, 13.03], [-5.284, 1.192, 13.304], [-7.821, 5.294, 13.507], [-7.526, 2.623, 13.644], [-10.005, 1.76, 13.669], [-10.719, 4.514, 13.968], [-1.302, 3.083, 14.177], [-3.586, 4.576, 14.094], [-3.247, 1.728, 15.239], [-5.735, 3.012, 15.554], [-5.991, 5.607, 15.662], [-8.451, 4.134, 16.008], [-8.361, 1.416, 15.985], [-10.712, 5.547, 16.394], [-10.945, 2.777, 16.346], [-1.986, 3.892, 16.57], [-1.434, 1.102, 17.314], [-4.045, 5.515, 17.461], [-4.141, 2.781, 17.738], [-6.519, 4.171, 18.134], [-6.513, 1.458, 18.139], [-8.865, 2.828, 18.397], [-8.978, 5.536, 18.695], [-11.585, 4.49, 18.733], [-11.094, 1.792, 19.4], [-2.136, 2.84, 19.572], [-2.266, 5.577, 19.802], [-4.577, 4.185, 20.183], [-4.58, 1.461, 20.209], [-6.882, 5.487, 20.595], [-7.058, 2.778, 20.836], [-9.68, 3.744, 20.889], [-9.147, 1.025, 21.521], [-11.759, 5.462, 21.666], [-0.349, 2.7, 21.958], [-2.664, 4.122, 22.247], [-2.617, 1.406, 22.328], [-5.05, 2.848, 22.663], [-5.169, 5.511, 22.879], [-7.761, 4.493, 23.077], [-7.224, 1.832, 23.726], [-9.895, 2.74, 23.797]]}, "structure_relaxed_in_r2scan": {"lattice_angstrom": [[0.0, 5.44, 0.0], [-11.539, 0.0, 0.0], [0.841, -1.768, 39.628]], "species": ["Zn", "Au", "Zn", "Au", "Au", "Au", "Au", "Au", "Zn", "Au", "Zn", "Au", "Au", "Au", "Si", "Si", "Si", "Si", "Si", "Si", "Si", "Si", "Si", "Si", "Si", "Si", "Si", "Si", "Si", "Si", "Si", "Si", "Si", "Si", "Si", "Si", "Si", "Si", "Si", "Si", "Si", "Si", "Si", "Si", "Si", "Si", "Si", "Si", "Si", "Si", "Si", "Si", "Si", "Si", "Si", "Si", "Si", "Si", "Si", "Si", "Si", "Si", "Si", "Si", "Si", "Si", "Si", "Si", "Si", "Si", "Si", "Si", "Si", "Si", "Si", "Si", "Si", "Si", "Si", "Si", "Si", "Si", "Si", "Si", "Si", "Si", "Si", "Si", "Si", "Si", "Au", "Au", "Au", "Zn", "Au", "Au", "Zn", "Au", "Au", "Au", "Zn", "Au", "Au", "Zn", "Au", "Au", "Au", "Au", "Zn", "Au", "Au", "Zn", "Au", "Au", "Au", "Au", "Zn", "Au", "Au", "Zn", "Au", "Au", "Au", "Au", "Zn", "Au", "Au", "Zn", "Au", "Au", "Au", "Au"], "cartesian_positions_angstrom": [[-10.924, 1.947, -15.755], [-1.552, 0.523, -15.342], [-3.813, 1.83, -15.051], [-4.279, 4.502, -14.932], [-1.564, 3.255, -14.632], [-6.17, 2.497, -14.057], [-8.96, 1.8, -13.895], [-7.064, 5.174, -13.67], [-9.614, 4.676, -13.613], [-11.515, 1.334, -13.017], [-2.086, 5.22, -12.872], [-4.559, 0.733, -12.717], [-2.194, 2.509, -11.84], [-11.41, 4.186, -11.709], [-9.556, 2.624, -11.659], [-7.63, 4.051, -11.589], [-5.669, 2.706, -11.564], [-3.884, 4.208, -11.388], [-7.676, 5.438, -9.662], [-0.018, 5.485, -9.678], [-9.607, 1.353, -9.667], [-1.938, 1.412, -9.676], [-5.75, 1.359, -9.608], [-3.813, 0.026, -9.45], [-9.611, 2.732, -7.738], [-11.53, 4.105, -7.747], [-7.691, 4.095, -7.716], [-1.903, 2.733, -7.719], [-5.779, 2.731, -7.687], [-3.837, 4.059, -7.605], [-1.904, 1.365, -5.787], [-9.617, 1.376, -5.792], [-5.778, 1.359, -5.77], [0.012, -0.004, -5.788], [-7.701, 0.003, -5.779], [-3.84, 0.019, -5.738], [0.0, 4.08, -3.846], [-7.693, 4.08, -3.846], [-3.846, 4.08, -3.846], [-9.616, 2.72, -3.846], [-5.77, 2.72, -3.846], [-1.923, 2.72, -3.846], [-9.616, 1.36, -1.923], [-5.77, 1.36, -1.923], [-1.923, 1.36, -1.923], [-7.693, 0.0, -1.923], [-3.846, 0.0, -1.923], [0.0, 0.0, -1.923], [-7.693, 4.08, 0.0], [-3.846, 4.08, 0.0], [0.0, 4.08, 0.0], [-5.77, 2.72, 0.0], [-1.923, 2.72, 0.0], [-9.616, 2.72, 0.0], [-5.77, 1.36, 1.923], [-1.923, 1.36, 1.923], [-9.616, 1.36, 1.923], [-3.846, 0.0, 1.923], [0.0, 0.0, 1.923], [-7.693, 0.0, 1.923], [-3.846, 4.08, 3.846], [0.0, 4.08, 3.846], [-7.693, 4.08, 3.846], [-1.923, 2.72, 3.846], [-9.616, 2.72, 3.846], [-5.77, 2.72, 3.846], [-1.928, 1.356, 5.768], [-9.616, 1.355, 5.774], [-5.764, 1.359, 5.767], [-0.002, -0.004, 5.778], [-7.689, -0.003, 5.77], [-3.848, -0.009, 5.794], [-7.686, 4.066, 7.691], [-5.751, 2.71, 7.693], [-1.936, 2.715, 7.688], [-0.005, 4.066, 7.705], [-9.618, 2.717, 7.699], [-3.841, 4.085, 7.75], [-7.682, 0.028, 9.583], [-5.728, 1.328, 9.602], [-0.012, 0.012, 9.613], [-9.632, 1.351, 9.621], [-1.934, 1.347, 9.598], [-3.82, 5.379, 9.748], [-7.69, 4.062, 11.451], [-9.654, 2.764, 11.502], [-5.756, 2.693, 11.491], [-0.059, 4.144, 11.571], [-1.877, 2.635, 11.566], [-3.812, 4.018, 11.754], [-1.234, 0.764, 13.018], [-5.323, 1.204, 13.332], [-7.853, 5.302, 13.48], [-7.517, 2.658, 13.692], [-9.977, 1.752, 13.653], [-10.78, 4.487, 13.935], [-1.347, 3.026, 14.248], [-3.614, 4.564, 14.132], [-3.328, 1.702, 15.308], [-5.754, 3.057, 15.594], [-5.972, 5.655, 15.718], [-8.484, 4.134, 15.971], [-8.368, 1.41, 15.994], [-10.736, 5.567, 16.348], [-10.97, 2.775, 16.303], [-2.005, 3.881, 16.594], [-1.445, 1.106, 17.314], [-4.043, 5.5, 17.546], [-4.156, 2.773, 17.781], [-6.55, 4.181, 18.139], [-6.522, 1.467, 18.172], [-8.897, 2.838, 18.362], [-8.975, 5.562, 18.676], [-11.558, 4.48, 18.68], [-11.113, 1.78, 19.4], [-2.136, 2.854, 19.554], [-2.249, 5.575, 19.777], [-4.601, 4.188, 20.194], [-4.569, 1.467, 20.219], [-6.892, 5.476, 20.595], [-7.056, 2.77, 20.837], [-9.666, 3.751, 20.821], [-9.147, 1.021, 21.484], [-11.756, 5.454, 21.617], [-0.353, 2.717, 21.913], [-2.662, 4.13, 22.217], [-2.591, 1.413, 22.295], [-5.081, 2.868, 22.652], [-5.17, 5.539, 22.841], [-7.742, 4.492, 23.068], [-7.247, 1.825, 23.734], [-9.905, 2.79, 23.688]]}}], "notes_on_the_results": {"notes": ["the search could add or remove atoms at the chemical potentials given, as if from a reservoir, and the interface energy includes what that gained; had the two crystals been their only source, with pure elements left over, the same cells would give 0.67 J/m², or less if those elements reacted in turn"]}, "run_times": ["structure search with the learned potential PET-MAD, 3 runs (132 to 134 atoms): 580 to 914 s each on 16 vCPUs (AMD EPYC, Intel Xeon).", "r²SCAN relaxation in our DFT code, 3 runs (132 to 134 atoms): 375 to 451 s each on 16 vCPUs (Intel Xeon).", "r²SCAN single point in our DFT code (134 atoms): 601 s on 16 vCPUs (Intel Xeon).", "r²SCAN single point in our DFT code, 2 runs (132 to 134 atoms): 123 to 204 s each on 16 vCPUs (AMD EPYC, Intel Xeon)."]}